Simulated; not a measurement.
{"formula": "HfZrZn2", "space_group": "P4/mmm", "property": "orbital make-up of the electronic states", "method": {"name": "r²SCAN, with Löwdin's projections of the states", "program": "our DFT code", "known_error": "In our tests on 61 crystals, our DFT code and VASP agreed within 0.05 eV on a centre and 1 point on a share nine times in ten, but another choice of orbitals often changes a share by 10 to 60% of itself, and typically moves a centre by 0.1 eV, or by 0.3 for an early metal's d and 0.7 for a metal's p."}, "notes": ["Our DFT code projects the states on free atoms' orbitals, made orthogonal by Löwdin's method, and our own script averages over energy, so counts and shares are approximate.", "A shell's centre is the mean energy of the middle 80% of its filled states, over all its element's atoms, and its marks are the means around their 10% and 90% points. Its count includes its share of the bonds, so a formally empty shell has one too.", "In our tests against measurement (in arXiv:1505.05245 and arXiv:2007.11150), r²SCAN put the d states of Zn and Cd 1.6 to 3.2 eV too high.", "Energies are from the Fermi level, and states are counted down to −17 eV. A shell may have gaps between its marks, so its centre is a mean and needn't be a level. Weight in a distant band can pull a mark far out, and the centre too.", "Densities of states are of both spins, and are converged to about 5%, except beside narrow peaks and in dips. Those at the Fermi level are averaged over about 0.1 eV, so beside a steep edge they take in its tail.", "The rest of the states lies in shells that aren't named, such as most elements' outer s, or in no orbital, as between the atoms. Most metals' empty p shells aren't projected on, so their neighbours' counts and shares take in part of that weight.", "These states are calculated without spin–orbit coupling, which would split Hf 5d."], "values": {"filled_shells": {"Hf 5d": {"electrons_per_atom": 3.5, "centre_eV": -1.89, "lower_mark_eV": -5.3, "upper_mark_eV": -0.4}, "Zr 4d": {"electrons_per_atom": 3.5, "centre_eV": -1.76, "lower_mark_eV": -5.2, "upper_mark_eV": -0.4}, "Zn 3d": {"electrons_per_atom": 9.9, "centre_eV": -7.35, "lower_mark_eV": -7.5, "upper_mark_eV": -7.1}}, "states_at_the_fermi_level_per_eV_per_atom": 0.2, "mean_states_per_eV_per_atom_in_ranges_from_the_fermi_level": {"−1.5 to 0 eV": 0.73, "−0.3 to 0 eV": 0.42, "0 to 0.3 eV": 0.14, "0 to 1.5 eV": 0.61}, "shares_at_the_fermi_level_percent": {"Zr 4d": 40, "Hf 5d": 39, "Zn 3d": 1, "the rest": 20}, "states_at_the_fermi_level_per_eV_per_atom_of_its_element": {"Hf 5d": 0.3, "Zr 4d": 0.32, "Zn 3d": 0.005}}, "structure": {"cell": {"a": 4.668, "c": 3.302}, "sites": [["Hf", "1a", 0, 0, 0], ["Zr", "1c", 0.5, 0.5, 0], ["Zn", "2e", 0, 0.5, 0.5]], "relaxed_in": "r²SCAN", "starting_structure": "a calculated one from the Alexandria database"}, "ground_state": {"method": "r²SCAN", "program": "our DFT code", "energy_above_hull_meV_per_atom": 19, "magnetic_order": "none"}, "notes_on_the_results": {"notes": ["Within 1.5 eV of the Fermi level the density of states, per eV and atom and averaged over about 0.1 eV, is highest (1.36) at −0.60 eV. It stays above half of that from −0.93 to −0.28 eV. Within 1.5 eV of the Fermi level it is lowest (0.12) at +0.15 eV."]}, "run_times": {"this_property": ["Our DFT code, r²SCAN single point with density of states (4 atoms, 704 k-points, 3,920-point k-mesh for the density of states): 46 s on 4 vCPUs (Intel Xeon)."]}}